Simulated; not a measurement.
{"formula": "C16H13NO2", "space_group": "P-1", "property": "electric field gradients and quadrupole couplings", "method": {"name": "r²SCAN+rVV10", "program": "dft", "known_error": "In our tests on 74 crystals, 83 quadrupole couplings of various elements lay typically 10% from the measured ones, and within 25% four times in five, though small ones can be far off."}, "notes": ["The gradients are for atoms at rest. Vzz is the tensor's principal value of largest size. A coupling is the size of eQVzz/h, for the isotope's tabulated quadrupole moment Q (Stone, IAEA, INDC(NDS)-0833, 2021). A site's number counts its element's sites in the structure's order.", "Our tests had no ²H, and no ¹⁴N in a molecule. Where water or a CH₃, NH₃ or NH₄ group turns, a measured coupling is an average, and can be far smaller.", "The remaining notes are on the crystal's structure and ground state.", "In a crystal of molecules, the gap in r²SCAN+rVV10 was typically 35 to 45% narrower than by G₀W₀ in our tests."], "caution": "Some of these results are doubtful; see the notes after them.", "structure": {"cell": {"a": 8.116, "b": 8.141, "c": 10.026, "alpha": 107.81, "beta": 107.96, "gamma": 99.56}, "sites": [["C", "2i", -0.0007, 0.2184, 0.0066], ["C", "2i", 0.0516, 0.8292, 0.7692], ["C", "2i", 0.0399, 0.2779, 0.1626], ["C", "2i", 0.0921, 0.1766, 0.3728], ["C", "2i", 0.1018, 0.3207, 0.9578], ["C", "2i", 0.1748, 0.439, 0.2637], ["C", "2i", 0.2374, 0.4254, 0.8251], ["C", "2i", 0.2219, 0.4815, 0.4272], ["C", "2i", 0.2356, 0.4801, 0.0572], ["C", "2i", 0.2738, 0.5446, 0.21], ["C", "2i", 0.2835, 0.8195, 0.5115], ["C", "2i", 0.3183, 0.6682, 0.5397], ["C", "2i", 0.3671, 0.9906, 0.6251], ["C", "2i", 0.4403, 0.693, 0.6825], ["C", "2i", 0.4761, 0.1366, 0.2046], ["C", "2i", 0.4869, 0.0135, 0.7674], ["H", "2i", 0.0319, 0.1028, 0.4288], ["H", "2i", 0.1061, 0.9048, 0.0718], ["H", "2i", 0.1226, 0.9674, 0.8492], ["H", "2i", 0.1525, 0.7701, 0.7373], ["H", "2i", 0.1918, 0.1116, 0.3433], ["H", "2i", 0.1863, 0.4874, 0.745], ["H", "2i", 0.1869, 0.8031, 0.4024], ["H", "2i", 0.3411, 0.3639, 0.8024], ["H", "2i", 0.3365, 0.1063, 0.6019], ["H", "2i", 0.3788, 0.6683, 0.2873], ["H", "2i", 0.3829, 0.1211, 0.0942], ["H", "2i", 0.4492, 0.8536, 0.1434], ["H", "2i", 0.4675, 0.5756, 0.7032], ["O", "2i", 0.0907, 0.2884, 0.8137], ["O", "2i", 0.3116, 0.5556, 0.9776], ["N", "2i", 0.1884, 0.3603, 0.4809]], "relaxed_in": "r²SCAN+rVV10", "starting_structure": "a measured one from the Crystallography Open Database"}, "values": {"sites": {"C1": {"Vzz_1e21_V_per_m2": 1.66, "asymmetry": 0.26}, "C2": {"Vzz_1e21_V_per_m2": -0.59, "asymmetry": 0.86}, "C3": {"Vzz_1e21_V_per_m2": 2.74, "asymmetry": 0.1}, "C4": {"Vzz_1e21_V_per_m2": 1.89, "asymmetry": 0.36}, "C5": {"Vzz_1e21_V_per_m2": -3.53, "asymmetry": 0.4}, "C6": {"Vzz_1e21_V_per_m2": 1.56, "asymmetry": 0.5}, "C7": {"Vzz_1e21_V_per_m2": -4.81, "asymmetry": 1.0}, "C8": {"Vzz_1e21_V_per_m2": 3.06, "asymmetry": 0.17}, "C9": {"Vzz_1e21_V_per_m2": -3.28, "asymmetry": 0.69}, "C10": {"Vzz_1e21_V_per_m2": 1.86, "asymmetry": 0.17}, "C11": {"Vzz_1e21_V_per_m2": 3.07, "asymmetry": 0.08}, "C12": {"Vzz_1e21_V_per_m2": 2.62, "asymmetry": 0.4}, "C13": {"Vzz_1e21_V_per_m2": 2.9, "asymmetry": 0.16}, "C14": {"Vzz_1e21_V_per_m2": 3.21, "asymmetry": 0.1}, "C15": {"Vzz_1e21_V_per_m2": 2.94, "asymmetry": 0.2}, "C16": {"Vzz_1e21_V_per_m2": 3.15, "asymmetry": 0.05}, "H1": {"Vzz_1e21_V_per_m2": 2.74, "asymmetry": 0.04, "isotope": "2H", "quadrupole_coupling_size_MHz": 0.189, "highest_NQR_line_MHz": 0.144}, "H2": {"Vzz_1e21_V_per_m2": 2.88, "asymmetry": 0.08, "isotope": "2H", "quadrupole_coupling_size_MHz": 0.199, "highest_NQR_line_MHz": 0.153}, "H3": {"Vzz_1e21_V_per_m2": 2.8, "asymmetry": 0.02, "isotope": "2H", "quadrupole_coupling_size_MHz": 0.193, "highest_NQR_line_MHz": 0.146}, "H4": {"Vzz_1e21_V_per_m2": 2.69, "asymmetry": 0.02, "isotope": "2H", "quadrupole_coupling_size_MHz": 0.186, "highest_NQR_line_MHz": 0.14}, "H5": {"Vzz_1e21_V_per_m2": 2.6, "asymmetry": 0.04, "isotope": "2H", "quadrupole_coupling_size_MHz": 0.179, "highest_NQR_line_MHz": 0.136}, "H6": {"Vzz_1e21_V_per_m2": 2.63, "asymmetry": 0.07, "isotope": "2H", "quadrupole_coupling_size_MHz": 0.182, "highest_NQR_line_MHz": 0.14}, "H7": {"Vzz_1e21_V_per_m2": 2.8, "asymmetry": 0.06, "isotope": "2H", "quadrupole_coupling_size_MHz": 0.193, "highest_NQR_line_MHz": 0.148}, "H8": {"Vzz_1e21_V_per_m2": 2.61, "asymmetry": 0.06, "isotope": "2H", "quadrupole_coupling_size_MHz": 0.18, "highest_NQR_line_MHz": 0.138}, "H9": {"Vzz_1e21_V_per_m2": 2.84, "asymmetry": 0.07, "isotope": "2H", "quadrupole_coupling_size_MHz": 0.196, "highest_NQR_line_MHz": 0.151}, "H10": {"Vzz_1e21_V_per_m2": 2.89, "asymmetry": 0.07, "isotope": "2H", "quadrupole_coupling_size_MHz": 0.2, "highest_NQR_line_MHz": 0.153}, "H11": {"Vzz_1e21_V_per_m2": 2.88, "asymmetry": 0.06, "isotope": "2H", "quadrupole_coupling_size_MHz": 0.199, "highest_NQR_line_MHz": 0.152}, "H12": {"Vzz_1e21_V_per_m2": 2.81, "asymmetry": 0.06, "isotope": "2H", "quadrupole_coupling_size_MHz": 0.194, "highest_NQR_line_MHz": 0.149}, "H13": {"Vzz_1e21_V_per_m2": 2.92, "asymmetry": 0.04, "isotope": "2H", "quadrupole_coupling_size_MHz": 0.201, "highest_NQR_line_MHz": 0.153}, "O1": {"Vzz_1e21_V_per_m2": 16.7, "asymmetry": 0.91, "isotope": "17O", "quadrupole_coupling_size_MHz": 10.3, "highest_NQR_line_MHz": 2.78}, "O2": {"Vzz_1e21_V_per_m2": 17.1, "asymmetry": 0.98, "isotope": "17O", "quadrupole_coupling_size_MHz": 10.6, "highest_NQR_line_MHz": 2.82}, "N": {"Vzz_1e21_V_per_m2": -8.58, "asymmetry": 0.1, "Vzz_axis": "at 54° to its shortest bond (to C)", "isotope": "14N", "quadrupole_coupling_size_MHz": 4.24, "highest_NQR_line_MHz": 3.29}}}, "ground_state": {"method": "r²SCAN+rVV10", "program": "dft", "energy_above_hull_meV_per_atom": 228, "magnetic_order": "none"}, "notes_on_the_results": {"notes": ["By Löwdin's projections, N's p orbital along the axis of Vzz holds 1.59 electrons, and the two across it 1.15 each on average. These counts move charge from anions to cations, so they compare only between sites with like neighbours, and to about 0.03 electron. In our tests such counts followed large changes of a gradient, but not always those of about 10%.", "Where the asymmetry is near 1, Vzz's sign and axis say little.", "The remaining notes are on the crystal's structure and ground state.", "Its volume ends 8% smaller than in the measured structure from which it began. The calculation leaves out thermal and zero-point expansion."]}, "run_times": {"this_property": ["r²SCAN+rVV10 single point with electric field gradients (64 atoms, 80 k-points): 41 s on 16 vCPUs (Intel Xeon).", "r²SCAN+rVV10 single point (64 atoms, 80 k-points): 81 s on 16 vCPUs (Intel Xeon).", "Together these used 33 vCPU-minutes."]}}